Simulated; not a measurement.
{"formula": "GdLuCu2O2Te2", "space_group": "P4mm", "property": "Mössbauer parameters", "of": {"nucleus": "155Gd"}, "method": {"name": "r²SCAN", "program": "our DFT code", "known_error": "In our tests its isomer shifts missed 17 measured ones by 0.02 mm/s on average, of a range of 0.7."}, "notes": ["The parameters are for atoms at rest. Velocities are for the γ ray of 86.5 keV. The coupling is eQVzz, for the ground level's tabulated quadrupole moment Q of +1270 mb (Stone, IAEA, INDC(NDS)-0833, 2021).", "The isomer shift is against a source in SmPd₃, from the density at the nucleus by a straight line that is fitted to the measured shifts of 17 sites. Thirteen of those sites are in closely related silicides, and none is in an oxide. In our tests on three metals, Vzz was 0.4 to 1.6 times the measured one.", "Spin–orbit coupling is left out, which can move the gradients at and beside Gd, Lu and Te. In our tests it moved some heavy elements' by next to nothing, and Bi's in Bi₂Se₃ by over half.", "The gradients are those of the magnetic state, whose order, uneven filling of the orbitals or slight distortion can give a site a gradient or an asymmetry that the structure's symmetry forbids.", "The remaining notes are on the crystal's structure and ground state.", "The gap in r²SCAN is typically 20 to 30% too narrow, by our tests.", "With spin–orbit coupling a gap in r²SCAN is usually too narrow, so it needn't be nearer the real one than the gap without.", "r²SCAN can choose the wrong magnetic order, or give one to a crystal that really has none."], "values": {"sites": {"Gd": {"isomer_shift_mm_per_s": 0.54, "quadrupole_coupling_mm_per_s": 6.05, "Vzz_1e21_V_per_m2": 13.7, "asymmetry": 0, "Vzz_axis": "along c"}}}, "structure": {"cell": {"a": 3.966, "c": 9.39}, "sites": [["Gd", "1a", 0, 0, 0], ["Lu", "1b", 0.5, 0.5, 0.2291], ["Cu", "2c", 0.5, 0, 0.6164], ["O", "2c", 0.5, 0, 0.1224], ["Te", "1a", 0, 0, 0.4299], ["Te", "1b", 0.5, 0.5, 0.8033]], "relaxed_in": "r²SCAN", "starting_structure": "a calculated one from the Open Quantum Materials Database"}, "ground_state": {"method": "r²SCAN", "program": "our DFT code", "energy_above_hull_meV_per_atom": 52, "magnetic_order": "antiferromagnetic"}, "repeats": [{"of": "a Mössbauer calculation", "report": ["Mössbauer parameters of ¹⁵⁵Gd, by VASP in r²SCAN, for the crystal at rest. Every atom is held where it was in our DFT code's calculation of the quadrupole splitting.", "Gd: quadrupole coupling eQVzz +5.78 mm/s, from Vzz = +13.1 along c and η = 0.", "Vzz is in 10²¹ V/m², and the coupling is for Q = +1270 mb, which is the ground level's.", "Spin–orbit coupling is left out, which can move the gradients at and beside Gd, Lu and Te.", "The isomer shift couldn't be repeated.", "The number of sites follows from the structure, which the repeat holds, so it isn't checked."]}], "notes_on_the_results": {"notes": ["No hyperfine field is given, since in our tests at Eu and Gd its contact part was 3 to 8 times the whole measured field."]}, "run_times": {"this_property": ["Our DFT code, r²SCAN single point with electric field gradients (16 atoms, 128 k-points, spin-polarised): 5.5 min on 4 vCPUs (Intel Xeon)."]}}